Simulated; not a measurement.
{"formula": "Nb5S2", "space_group": "C2/c", "property": "plasma frequency and Fermi velocity", "method": {"name": "r²SCAN", "program": "The DFT code and BoltzTraP2 26.3.1", "known_error": "In our tests on 28 metals, its plasma frequencies missed the measured ones by 13% in the median and were mostly too high, most of all in the magnets Fe and FeSn, at 1.7 and 2.6 times the measured."}, "notes": ["BoltzTraP2 interpolated the bands from 704 irreducible k-points. The sums over the Fermi surface are at 300 K, without spin–orbit coupling. The plasma frequency is Drude's, unscreened. All electrons are taken to have one mean free path λ, which isn't calculated. Correlations that make electrons heavier are left out."], "values": {"plasma_frequency_eV": 2.89, "rms_fermi_velocity_1e5_m_per_s": 2.81, "resistivity_times_mean_free_path_1e-16_ohm_m2": 17.9, "lowest_plasma_frequency_eV": 2.06, "highest_plasma_frequency_eV": 3.41, "resistivity_times_mean_free_path_along_best_axis_1e-16_ohm_m2": 13.1, "resistivity_times_mean_free_path_along_worst_axis_1e-16_ohm_m2": 32.3}, "structure": {"cell": {"a": 13.886, "b": 5.568, "c": 5.972, "beta": 95.3}, "sites": [["Nb", "4e", 0, 0.0932, 0.25], ["Nb", "8f", 0.0924, 0.4243, 0.918], ["Nb", "8f", 0.2247, 0.1316, 0.2769], ["S", "8f", 0.1132, 0.173, 0.5855]], "relaxed_in": "r²SCAN", "starting_structure": "a calculated one from the Alexandria database"}, "ground_state": {"method": "r²SCAN", "program": "dft", "energy_above_hull_meV_per_atom": 111, "magnetic_order": "none"}, "notes_on_the_results": {"notes": ["The plasma frequency is 3.41 eV at 8° from c, 3.04 at 8° from the normal to the bc plane and 2.06 along b, with a root mean square of 2.89. On their own k-mesh, these sums have 0.67 states per eV and atom at the Fermi level.", "The resistivity times λ is 13.1 × 10⁻¹⁶ Ω m² at 9° from c, 16.6 at 9° from the normal to the bc plane and 32.3 along b, with a harmonic mean of 17.9."]}, "run_times": {"this_property": ["r²SCAN single point with band energies, 5 runs (14 atoms, 192 k-points): from 12 s (bands at 102 k-points) to 32 s (bands at 320 k-points) on 16 vCPUs (AMD EPYC), summing to 1.9 min.", "BoltzTraP2, band interpolation and Boltzmann transport, 3 runs (14 atoms, 8 bands): from 4 s (102 irreducible k-points) to 5 s (704 irreducible k-points) on 4 vCPUs (AMD EPYC), summing to 13 s.", "Together these used 32 vCPU-minutes."]}}